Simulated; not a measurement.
{"property": "hyperfine couplings of a paramagnetic defect, as ESR and ENDOR would see them", "host": "α-quartz SiO₂", "formula": "SiO2", "defect": "Mg on a site of Si", "symbol": "Mg_Si", "charge": -1, "spin_S": "1/2", "method": "Every coupling is calculated by DFT, and not measured, in the plane-wave PAW program VASP 6.6.1 (a patched build), with the tensors as in Szász, Hornos, Marsman and Gali (Phys. Rev. B 88, 075202). Each is under its method's name: the screened hybrid HSE06; DD-PBE0, an unscreened hybrid with a share of 1/ε∞ = 0.417 of exact exchange (with ε∞ from r²SCAN in our DFT code); the meta-GGA r²SCAN; or the GGA PBEsol. With less exact exchange a trapped carrier tends to spread further. The cell has 144 sites, on r²SCAN's lattice from our DFT code, with the Γ point alone, a cutoff of 405 eV and the PAW files Mg_pv, O and Si_GW. The starting structure and the spin came from an earlier search over sites, shapes and spins, in r²SCAN and HSE06 in our DFT code. HSE06 relaxed it at that spin, aiming at forces under 0.05 eV/Å. Each method was then made self-consistent at that one structure and spin, from HSE06's orbitals. The contact term includes VASP's perturbative term for the core's polarisation at O, which VASP finds with a GGA's potential in every method. It leaves out the frozen core's polarisation at Mg and Si. The calculation is scalar-relativistic, with no spin–orbit coupling, and so has no g shift and no orbital term. It has no vibrations either. Nuclear spins, moments and abundances are from EasySpin's table, after Stone (IAEA INDC(NDS)-0658 and 0650).", "lab_check": "For nuclei other than transition-metal guests' own, the method passed its check against 73 measured couplings of 45 centres: HSE06's median error in a coupling's size was 7%, with 65 within 30%. DD-PBE0's was 7%, r²SCAN's 10% and PBEsol's 19%. HSE06's median error in 16 measured quadrupole couplings' sizes was 8%, and 58 of 71 centres had the point group of their source's model. Signs weren't checked, and many of the measured values were read from abstracts or from others' tables. Another 8 measured centres have no finished calculation.", "known_error": "In tests in HSE06 on a few centres, the largest coupling of the atom with the most spin changed by up to 7% in a cell twice as large (5 centres, in SiC, AlN, Si₃N₄ and HfO₂), by up to 3% with a higher cutoff and finer grids (9 centres), and by under 1% when relaxed further (10). In the first two of those tests, weaker couplings changed by up to 11% and 6%. All of those were at the Γ point. For five more centres in smaller cells of InGaZnO₄, In₂O₃ and ZnO, three of them at a mean-value point, the higher cutoff and finer grids changed none by over 4%. In narrower gaps the spin reaches further, and the errors are larger: for Se⁺ in Si, in PBEsol, 512 sites on a mesh changed the nearest Si's coupling by about 20%, and a weaker one by over a factor of two. Each PAW file was tested on a few small radicals or free ions, against all-electron X2C in PySCF in the same functional, with the coupling's operator by our own code. Each isotope below has VASP's error in a for the worst test with s-like spin, and for the worst with pure p or d spin, whose a comes from polarisation alone, where there was such a test. Those errors are percentages of the all-electron HSE06 value, and a positive one lies on the side away from zero. With p or d spin, much of r²SCAN's and PBEsol's difference from HSE06 in a is this error in the core's treatment, so b and the atoms' spins compare the functionals more fairly. The field gradients weren't tested in that way. Quadrupole couplings of B, Zn, Ga, Ge and In may be somewhat off. Searching 61 defects again, with three times the random moves, found a lower state at 7 of their 183 stable charges (4%).", "definitions": "Couplings are for H = S·A·I, with the state's whole spin S, and include the sign of the isotope's magnetic moment. The isotropic part a is the contact term. The axial part b is half of the dipolar principal value of largest size, so an axial tensor has a + 2b along its axis and a − b across it. At g = 2, 28.0 MHz splits a line by 1 mT. Vzz is the electric field gradient's principal value of largest size, and η is |Vxx − Vyy|/|Vzz|. In the methods other than HSE06, b and Vzz are from the principal values whose axes lie nearest to HSE06's. An atom's spin is the net spin, in electrons, of all the space that is nearer to it than to any other atom, so a vacancy's is shared among its neighbours. The parts by angular momentum are those within its PAW sphere, which misses much of a diffuse orbital and can take in some of a neighbour's. Places are in Å from the defect's middle. They and the axes are in the Cartesian frame of the primitive cell below. A small v is a vacancy.", "notes": ["DD-PBE0 gathers the spin more tightly, and has a force of 1.2 eV/Å at this structure. In a host that screens so weakly HSE06 can still spread a hole too far."], "structure_in_HSE06": {"in_words": "One Mg lies 0.36 Å from a 4-fold site of Si, with 4 O at 1.84 to 2.01 Å.", "atoms_as_element_x_y_z_spin": ["Mg 0.00 0.00 0.00 -0.01", "O 1.67 0.19 0.76 0.02", "O -0.87 1.55 -0.49 0.00", "O -0.27 -1.46 -1.15 0.16", "O -1.16 -0.87 1.40 0.75"]}, "spin_on_all_atoms_by_element": {"HSE06": {"Mg": -0.01, "O": 1.01, "Si": -0.01}, "DD-PBE0": {"Mg": -0.01, "O": 1.01, "Si": 0.0}, "r²SCAN": {"Mg": -0.01, "O": 1.01, "Si": -0.01}, "PBEsol": {"Mg": -0.01, "O": 1.0, "Si": 0.0}}, "isotopes": {"²⁵Mg": {"I": "5/2", "γ/2π_MHz/T": -2.608, "Q_barn": 0.199, "natural_abundance_percent": 10.0, "tests_on_radicals": {"with s-like spin": {"all_electron_a_in_HSE06_MHz": -177, "VASP's_error_percent": {"HSE06": 0, "r²SCAN": -6, "PBEsol": 0}}, "VASP's_error_in_b_in_HSE06_percent": 1}}, "¹⁷O": {"I": "5/2", "γ/2π_MHz/T": -5.774, "Q_barn": -0.0256, "natural_abundance_percent": 0.038, "tests_on_radicals": {"with s-like spin": {"all_electron_a_in_HSE06_MHz": -275, "VASP's_error_percent": {"HSE06": 3, "r²SCAN": 15, "PBEsol": 6}}, "with pure p spin": {"all_electron_a_in_HSE06_MHz": -58.8, "VASP's_error_percent": {"HSE06": 5, "r²SCAN": 69, "PBEsol": 19}}, "VASP's_error_in_b_in_HSE06_percent": 2}}, "²⁹Si": {"I": "1/2", "γ/2π_MHz/T": -8.465, "natural_abundance_percent": 4.6832, "tests_on_radicals": {"with s-like spin": {"all_electron_a_in_HSE06_MHz": -416, "VASP's_error_percent": {"HSE06": 1, "r²SCAN": -5, "PBEsol": 2}}, "with pure p spin": {"all_electron_a_in_HSE06_MHz": -145, "VASP's_error_percent": {"HSE06": 3, "r²SCAN": -15, "PBEsol": 8}}, "VASP's_error_in_b_in_HSE06_percent": -1}}}, "about_the_shells": "No symmetry was imposed on the runs. The approximate point group has those of the crystal's operations that keep the nearby atoms within 0.07 Å (0.2 Å in a flexible network, if its bonds match), and the main spins and their couplings within 15%, in HSE06 or on a mesh if one was run. Spins and tensors are averaged over it, since the supercell and its k-point often have less symmetry than the defect. Where they split like nuclei by more than that, the group found is too low. A shell is the nuclei of one element that lie about as far from the defect's middle and whose principal values match within about 5% of the largest, by symmetry or by chance. Its values are their mean, and its place, neighbours and axis are those of one of them. Only the defect's own atoms, those with the most spin and the most strongly coupled are given, and none that lies nearly as close to the defect's image in the next cell. The values are for one frozen structure, whose spin can be gathered on fewer atoms than ESR finds. A real centre that hops or tunnels between like distortions shows their average, and one on another of the host's sites may differ.", "approximate_point_group": "C1", "shells": [{"nucleus": "²⁵Mg", "count": 1, "role": "the defect's own", "place_Å": "0.00 0.00 0.00", "from_the_nearest_atom_with_the_most_spin_Å": 2.01, "neighbours": "4 O at 1.84 to 2.01 Å", "spin_on_each_atom": {"HSE06": -0.007, "DD-PBE0": -0.005, "r²SCAN": -0.008, "PBEsol": -0.006}, "spin_in_its_sphere_in_HSE06": {"s": -0.001, "p": -0.002, "d": -0.001}, "isotropic_a_MHz": {"HSE06": 2.96, "DD-PBE0": 2.51, "r²SCAN": 3.37, "PBEsol": 3.35}, "axial_b_MHz": {"HSE06": -0.21, "DD-PBE0": -0.28, "r²SCAN": -0.11, "PBEsol": -0.09}, "principal_values_in_HSE06_MHz": [3.22, 3.11, 2.55], "axis_of_b_in_HSE06": "-0.60 -0.38 0.70", "quadrupole_coupling_eQVzz/h_MHz": {"HSE06": 18.1, "DD-PBE0": 19.5, "r²SCAN": 17.0, "PBEsol": 15.2}, "η_in_HSE06": 0.31}, {"nucleus": "¹⁷O", "count": 1, "role": "the one with the most spin in HSE06", "place_Å": "-1.16 -0.87 1.40", "neighbours": "1 Si at 1.65 Å and 1 Mg at 2.01 Å", "spin_on_each_atom": {"HSE06": 0.753, "DD-PBE0": 0.897, "r²SCAN": 0.616, "PBEsol": 0.503}, "spin_in_its_sphere_in_HSE06": {"s": 0.011, "p": 0.601}, "isotropic_a_MHz": {"HSE06": -41.8, "DD-PBE0": -55.8, "r²SCAN": -69.3, "PBEsol": -16.9}, "core's_part_of_a_in_HSE06_MHz": 94.7, "axial_b_MHz": {"HSE06": -113, "DD-PBE0": -133, "r²SCAN": -93.5, "PBEsol": -73.8}, "principal_values_in_HSE06_MHz": [-269, 72.1, 71.1], "axis_of_b_in_HSE06": "0.26 0.61 0.75", "quadrupole_coupling_eQVzz/h_MHz": {"HSE06": -12.6, "DD-PBE0": -15.3, "r²SCAN": -9.78, "PBEsol": -7.22}, "η_in_HSE06": 0.56}, {"nucleus": "¹⁷O", "count": 1, "place_Å": "-0.27 -1.46 -1.15", "from_the_nearest_atom_with_the_most_spin_Å": 2.76, "neighbours": "1 Si at 1.57 Å and 1 Mg at 1.88 Å", "spin_on_each_atom": {"HSE06": 0.162, "DD-PBE0": 0.052, "r²SCAN": 0.216, "PBEsol": 0.224}, "spin_in_its_sphere_in_HSE06": {"s": 0.004, "p": 0.138}, "isotropic_a_MHz": {"HSE06": -22.4, "DD-PBE0": -16.8, "r²SCAN": -30.7, "PBEsol": -13.1}, "core's_part_of_a_in_HSE06_MHz": 21.8, "axial_b_MHz": {"HSE06": -26.2, "DD-PBE0": -9.3, "r²SCAN": -33.6, "PBEsol": -33.2}, "principal_values_in_HSE06_MHz": [-74.8, 4.04, 3.6], "axis_of_b_in_HSE06": "-0.36 -0.36 0.86", "quadrupole_coupling_eQVzz/h_MHz": {"HSE06": 2.96, "DD-PBE0": 1.81, "r²SCAN": 3.39, "PBEsol": 3.34}, "η_in_HSE06": 0.76}, {"nucleus": "²⁹Si", "count": 1, "place_Å": "-2.69 -0.59 1.94", "from_the_nearest_atom_with_the_most_spin_Å": 1.65, "neighbours": "4 O at 1.60 to 1.65 Å", "spin_on_each_atom": {"HSE06": -0.004, "DD-PBE0": -0.004, "r²SCAN": -0.006, "PBEsol": -0.001}, "spin_in_its_sphere_in_HSE06": {"s": -0.004, "p": -0.008, "d": 0.003}, "isotropic_a_MHz": {"HSE06": 34.6, "DD-PBE0": 40.1, "r²SCAN": 31.1, "PBEsol": 24.3}, "axial_b_MHz": {"HSE06": -1.09, "DD-PBE0": -1.01, "r²SCAN": -0.83, "PBEsol": -0.83}, "principal_values_in_HSE06_MHz": [35.9, 35.6, 32.4], "axis_of_b_in_HSE06": "0.98 -0.12 -0.16"}, {"nucleus": "¹⁷O", "count": 1, "place_Å": "-2.53 0.54 3.06", "from_the_nearest_atom_with_the_most_spin_Å": 2.58, "neighbours": "2 Si at 1.61 to 1.62 Å", "spin_on_each_atom": {"HSE06": 0.05, "DD-PBE0": 0.042, "r²SCAN": 0.054, "PBEsol": 0.055}, "spin_in_its_sphere_in_HSE06": {"s": 0.001, "p": 0.046}, "isotropic_a_MHz": {"HSE06": -2.05, "DD-PBE0": -3.99, "r²SCAN": -4.43, "PBEsol": -0.42}, "core's_part_of_a_in_HSE06_MHz": 7.85, "axial_b_MHz": {"HSE06": -9.62, "DD-PBE0": -8.48, "r²SCAN": -9.97, "PBEsol": -9.44}, "principal_values_in_HSE06_MHz": [-21.3, 7.6, 7.55], "axis_of_b_in_HSE06": "0.81 -0.38 -0.44", "quadrupole_coupling_eQVzz/h_MHz": {"HSE06": -5.27, "DD-PBE0": -5.42, "r²SCAN": -5.0, "PBEsol": -4.99}, "η_in_HSE06": 0.45}, {"nucleus": "²⁹Si", "count": 1, "place_Å": "0.73 -2.56 -1.69", "from_the_nearest_atom_with_the_most_spin_Å": 3.99, "neighbours": "4 O at 1.57 to 1.64 Å", "spin_on_each_atom": {"HSE06": 0.0, "DD-PBE0": 0.0, "r²SCAN": 0.0, "PBEsol": 0.002}, "spin_in_its_sphere_in_HSE06": {"s": -0.001, "p": -0.001, "d": 0.002}, "isotropic_a_MHz": {"HSE06": 7.64, "DD-PBE0": 1.65, "r²SCAN": 11.7, "PBEsol": 10.8}, "axial_b_MHz": {"HSE06": -0.89, "DD-PBE0": -0.5, "r²SCAN": -0.92, "PBEsol": -0.91}, "principal_values_in_HSE06_MHz": [8.65, 8.42, 5.86], "axis_of_b_in_HSE06": "-0.56 0.82 0.09"}, {"nucleus": "²⁹Si", "count": 1, "place_Å": "-1.62 1.72 3.69", "from_the_nearest_atom_with_the_most_spin_Å": 3.5, "neighbours": "4 O at 1.60 to 1.62 Å", "spin_on_each_atom": {"HSE06": 0.0, "DD-PBE0": 0.0, "r²SCAN": 0.0, "PBEsol": 0.0}, "isotropic_a_MHz": {"HSE06": 1.88, "DD-PBE0": 1.82, "r²SCAN": 2.12, "PBEsol": 1.72}, "axial_b_MHz": {"HSE06": -0.37, "DD-PBE0": -0.39, "r²SCAN": -0.34, "PBEsol": -0.33}, "principal_values_in_HSE06_MHz": [2.31, 2.19, 1.13], "axis_of_b_in_HSE06": "-0.14 0.75 0.64"}, {"nucleus": "²⁹Si", "count": 1, "place_Å": "2.43 -0.50 1.93", "from_the_nearest_atom_with_the_most_spin_Å": 3.65, "neighbours": "4 O at 1.56 to 1.64 Å", "spin_on_each_atom": {"HSE06": 0.0, "DD-PBE0": 0.0, "r²SCAN": -0.001, "PBEsol": 0.0}, "isotropic_a_MHz": {"HSE06": 0.87, "DD-PBE0": 0.36, "r²SCAN": 2.96, "PBEsol": 4.09}, "axial_b_MHz": {"HSE06": -0.26, "DD-PBE0": -0.29, "r²SCAN": -0.25, "PBEsol": -0.26}, "principal_values_in_HSE06_MHz": [1.15, 1.1, 0.35], "axis_of_b_in_HSE06": "0.97 0.04 0.23"}], "agreement_between_methods": {"about": "Each is against HSE06. The overlap is 1 − Σ|s − s′|/Σ(|s| + |s′|) over all atoms, and is 1 where their spins are the same. The counts and the mean are over the shells above that have a principal value of 5 MHz or more in HSE06, and the mean is of the changes' sizes, in the principal value whose axis lies nearest to that of HSE06's largest.", "DD-PBE0": {"overlap_of_the_atoms'_spins": 0.85, "shells_with_the_same_sign_of_a": "5 of 5", "same_strongest_shell": true, "mean_change_in_the_largest_principal_value_percent": 32}, "r²SCAN": {"overlap_of_the_atoms'_spins": 0.86, "shells_with_the_same_sign_of_a": "5 of 5", "same_strongest_shell": true, "mean_change_in_the_largest_principal_value_percent": 22}, "PBEsol": {"overlap_of_the_atoms'_spins": 0.76, "shells_with_the_same_sign_of_a": "5 of 5", "same_strongest_shell": true, "mean_change_in_the_largest_principal_value_percent": 23}}, "host_crystal": {"space_group": "P3_221", "primitive_cell_Å": ["4.9192 0.0000 0.0000", "-2.4596 4.2602 0.0000", "0.0000 0.0000 5.4160"], "supercell_matrix": [[-2, 1, 0], [-2, -3, 0], [2, 1, 2]], "nearest_image_Å": 13}, "run_times": ["a rough start in PBEsol or PBEsol+U, an HSE06 relaxation, and the couplings in HSE06 and then in the three other methods, in VASP (144 atoms): 4,244 s on 16 vCPUs (AMD EPYC)."]}